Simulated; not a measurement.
{"formula": "MgScAlO4", "space_group": "R3m", "property": "electric field gradients and quadrupole couplings", "method": {"name": "r²SCAN", "program": "dft", "known_error": "In our tests on 74 crystals, 83 quadrupole couplings of various elements lay typically 10% from the measured ones, and within 25% four times in five, though small ones can be far off."}, "notes": ["The gradients are for atoms at rest. Vzz is the tensor's principal value of largest size. A coupling is the size of eQVzz/h, for the isotope's tabulated quadrupole moment Q (Stone, IAEA, INDC(NDS)-0833, 2021). A site's number counts its element's sites in the structure's order.", "The remaining notes are on the crystal's structure and ground state.", "The gap in r²SCAN is typically 20 to 30% too narrow, by our tests."], "structure": {"cell": {"a": 3.241, "c": 24.816}, "sites": [["Mg", "3a", 0, 0, 0], ["Sc", "3a", 0, 0, 0.2125], ["Al", "3a", 0, 0, 0.4301], ["O", "3a", 0, 0, 0.0959], ["O", "3a", 0, 0, 0.355], ["O", "3a", 0, 0, 0.5046], ["O", "3a", 0, 0, 0.9203]], "relaxed_in": "r²SCAN", "starting_structure": "a calculated one from the Materials Project"}, "values": {"sites": {"Mg": {"Vzz_1e21_V_per_m2": 0.58, "asymmetry": 0.0, "isotope": "25Mg", "quadrupole_coupling_size_MHz": 2.79, "highest_NQR_line_MHz": 0.836}, "Sc": {"Vzz_1e21_V_per_m2": 4.07, "asymmetry": 0.0, "isotope": "45Sc", "quadrupole_coupling_size_MHz": 21.6, "highest_NQR_line_MHz": 4.64}, "Al": {"Vzz_1e21_V_per_m2": -2.78, "asymmetry": 0.0, "Vzz_axis": "along c (towards a neighbouring O)", "isotope": "27Al", "quadrupole_coupling_size_MHz": 9.86, "highest_NQR_line_MHz": 2.96}, "O1": {"Vzz_1e21_V_per_m2": -7.94, "asymmetry": 0.0, "isotope": "17O", "quadrupole_coupling_size_MHz": 4.92, "highest_NQR_line_MHz": 1.47}, "O2": {"Vzz_1e21_V_per_m2": 1.83, "asymmetry": 0.0, "isotope": "17O", "quadrupole_coupling_size_MHz": 1.13, "highest_NQR_line_MHz": 0.34}, "O3": {"Vzz_1e21_V_per_m2": 1.49, "asymmetry": 0.0, "isotope": "17O", "quadrupole_coupling_size_MHz": 0.923, "highest_NQR_line_MHz": 0.277}, "O4": {"Vzz_1e21_V_per_m2": -0.132, "asymmetry": 0.0, "isotope": "17O", "quadrupole_coupling_size_MHz": 0.082, "highest_NQR_line_MHz": 0.025}}}, "ground_state": {"method": "r²SCAN", "program": "dft", "energy_above_hull_meV_per_atom": 54, "magnetic_order": "none"}, "notes_on_the_results": {"notes": ["By Löwdin's projections, Al's p orbital along the axis of Vzz holds 0.47 electrons, and the two across it 0.40 each on average. These counts move charge from anions to cations, so they compare only between sites with like neighbours, and to about 0.03 electron. In our tests an imbalance of under 0.2 electron followed the gradient poorly."]}, "run_times": {"this_property": ["r²SCAN single point with electric field gradients (7 atoms, 675 k-points): 7 s on 4 vCPUs (AMD EPYC).", "r²SCAN single point (7 atoms, 675 k-points): 7 s on 4 vCPUs (AMD EPYC).", "Together these used 56 vCPU-seconds."]}}